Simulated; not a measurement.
{"material": "amorphous As₈Sb₈Te₈₄", "family": "selector and phase-change alloys", "design": {"base": "Te", "second": "As", "second_percent": 8, "third": "Sb", "third_percent": 8, "fourth": null, "fourth_percent": 0}, "nominal_atomic_percent": {"As": 8.0, "Sb": 8.0, "Te": 84.0}, "method": "One cell of this glass. A learned potential (a NEP) made a melt of about 100 atoms at 1400 K. The DFT code then cooled it on r²SCAN+rVV10's own forces, from 1200 to 300 K at 14 K/ps under 0.3 GPa, at Γ, with large-core PAW datasets, a cutoff of 300 eV, a smearing of 0.15 eV, steps of 12 fs and a loose convergence of the electrons. It then relaxed the atoms and the volume at 0 K, with its usual datasets. One cell's values scatter about the glass's. The load was chosen to bring six trial glasses near their measured densities when a learned potential cooled them. So fast a quench leaves more disorder than a real glass has, and the composition may really crystallise or unmix. The DFT code calculated the cells in r²SCAN+rVV10 at Γ, without spin. A cell counts as relaxed if no force is over 0.15 eV/Å. A learned potential proposes how the ions follow a strain or a field, and directions in which it slides are pinned. That can leave one cell's modulus a fifth too high. The moduli are Voigt's averages, an upper bound. Neighbours are counted within 0.4 Å of the sum of their covalent radii but not across four-membered rings, and their means are over the atoms. The mean bond length averages each kind of bond's median. The formation energy is from the elements' crystals, in the same build and at the same cutoff but on their own k-meshes, with no correction. The electrons' responses are plain r²SCAN's. ε∞ and the Born charges are by perturbation theory, on a shifted 2×2×2 mesh. The spectrum is the DFT code's, of independent electrons on a 2×2×2 mesh, with the empty bands raised by HSE06's shift. Tauc's line is fitted where α is 100,000 to 400,000 per cm. The index is at 1550 nm, from that spectrum alone. The index leaves out the defects' absorption, below the Tauc gap or under 0.25 eV in r²SCAN. A nearly gapless cell's index can be a fifth from the others'. In plain r²SCAN this cell's gap is 0.63 eV at Γ, but 0.29 eV on the spectrum's mesh, so a gap at Γ overstates its band gap.", "check_against_measurements": "None of these values has been checked against measurements.", "atoms_in_the_cell": {"As": 8, "Sb": 8, "Te": 84}, "density_g_per_cm3": 5.594, "youngs_modulus_gpa": null, "mean_coordination": 2.44, "mean_bond_length_angstrom": 2.814, "formation_energy_ev_per_atom": 0.094, "static_dielectric_constant": 36.3, "refractive_index": 4.899, "tauc_gap_ev": 0.495, "bulk_modulus_gpa": null, "shear_modulus_gpa": null, "electronic_dielectric_constant": 19.041, "hse06_gap_between_levels_at_gamma_ev": 0.894, "failures": [], "structure_relaxed_by_dft": {"cubic_cell_side_angstrom": 15.395, "positions_angstrom": {"As": [[0.12, 12.511, 0.251], [8.567, 5.536, 7.79], [11.255, 3.59, 0.337], [10.1, 13.034, 0.866], [15.286, 14.662, 14.426], [0.267, 9.135, 6.136], [0.948, 1.893, 5.831], [7.443, 11.219, 9.055]], "Sb": [[7.444, 12.251, 1.152], [1.324, 2.72, 15.3], [4.426, 9.082, 10.975], [3.736, 14.598, 0.036], [2.606, 5.555, 6.556], [9.631, 9.747, 8.404], [7.103, 7.935, 0.371], [7.456, 2.249, 2.553]], "Te": [[7.907, 9.036, 2.949], [0.768, 7.493, 9.871], [14.277, 7.352, 13.471], [10.062, 12.489, 11.591], [10.383, 7.385, 2.298], [10.756, 4.257, 7.033], [1.838, 10.204, 10.464], [7.736, 10.142, 14.148], [6.404, 14.186, 14.632], [9.934, 6.17, 10.038], [4.122, 13.83, 2.937], [11.104, 3.609, 2.978], [0.767, 13.984, 2.321], [1.394, 6.632, 12.846], [10.165, 14.975, 2.702], [13.932, 0.318, 4.104], [1.818, 12.498, 6.147], [9.781, 1.789, 6.211], [10.665, 5.966, 14.808], [1.489, 5.406, 0.793], [6.866, 14.209, 3.302], [13.601, 1.739, 9.613], [8.583, 4.71, 3.351], [13.293, 8.776, 10.511], [13.981, 10.938, 12.86], [5.518, 6.267, 13.193], [5.378, 3.383, 0.909], [5.313, 2.33, 4.913], [13.735, 2.244, 6.046], [12.238, 7.123, 8.474], [3.87, 8.277, 4.903], [14.087, 4.439, 10.132], [2.723, 2.033, 2.337], [11.179, 13.776, 5.036], [7.874, 15.085, 9.617], [11.734, 0.712, 11.799], [15.172, 12.226, 4.33], [6.693, 1.14, 7.131], [3.404, 0.309, 12.288], [5.438, 11.381, 12.43], [8.431, 7.882, 6.591], [0.762, 0.855, 11.094], [13.471, 11.556, 8.897], [4.722, 6.368, 3.095], [13.611, 14.199, 7.842], [1.254, 3.799, 3.936], [1.047, 3.752, 11.915], [12.295, 4.951, 12.456], [14.225, 6.028, 0.731], [2.535, 12.085, 14.634], [15.059, 6.782, 7.145], [9.122, 1.994, 0.011], [4.153, 0.418, 8.136], [11.218, 10.854, 13.474], [13.283, 10.286, 6.449], [10.343, 3.101, 11.642], [7.111, 1.473, 11.63], [13.734, 6.127, 4.126], [3.379, 6.39, 9.198], [1.89, 3.222, 7.903], [13.909, 1.935, 1.798], [12.957, 0.012, 0.061], [10.373, 0.635, 8.759], [5.326, 3.151, 10.293], [4.426, 13.026, 8.382], [7.255, 4.105, 14.299], [3.504, 3.022, 13.494], [15.243, 8.369, 3.636], [6.567, 5.595, 10.713], [4.014, 11.044, 1.905], [9.447, 11.608, 5.317], [8.813, 8.543, 10.85], [7.432, 12.713, 6.888], [9.572, 14.695, 13.236], [11.313, 7.445, 4.987], [0.933, 14.522, 7.954], [11.622, 11.472, 2.449], [5.432, 4.945, 5.757], [5.539, 10.411, 4.248], [5.453, 9.626, 8.399], [14.616, 13.656, 12.084], [4.303, 8.187, 0.75], [3.308, 12.868, 11.003], [12.098, 9.219, 0.983]]}}, "notes_on_the_results": {"why_null": "Values of youngs_modulus_gpa, bulk_modulus_gpa and shear_modulus_gpa that aren't known to be sound are left out."}, "run_times": ["melt and quench on a learned NEP in LAMMPS, and an anneal on PET-MAD-S 1.6, of which only 4 hot melts are used here, 6 runs (100 atoms): 875 to 1,224 s each on 4 vCPUs (AMD EPYC).", "r²SCAN+rVV10 dynamics in the DFT code, for one of a quench's four stages, 16 runs (100 atoms): 156 to 263 s each on one H100.", "r²SCAN+rVV10 relaxation, 4 runs (100 atoms): 160 to 295 s each on 8 vCPUs (Intel Xeon).", "r²SCAN optical spectrum and HSE06 levels in the DFT code, 4 runs (100 atoms): 235 to 367 s each on 16 vCPUs (Intel Xeon).", "r²SCAN+rVV10 elastic constants in the DFT code, with the ions' moves proposed by the learned potential PET-MAD-S 1.6, 4 runs (100 atoms): 219 to 352 s each on 16 vCPUs (AMD EPYC).", "r²SCAN response to a field in the DFT code, 2 runs (100 atoms): 28 to 38 s each on one H100.", "r²SCAN+rVV10 force constants in the DFT code, along moves proposed by the learned potential PET-MAD-S 1.6, 2 runs (100 atoms): 185 to 186 s each on 16 vCPUs (AMD EPYC, Intel Xeon)."]}